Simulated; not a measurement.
{"formula": "Fe5Ga", "space_group": "Cmmm", "property": "magnetic ground state among collinear orders", "method": {"name": "r²SCAN", "program": "dft", "known_error": "On metals of V to Ni other than oxides and halides in our tests, it told rightly whether a magnet has a net moment or is an antiferromagnet in 82 of 96, made strong magnets' net moments 14% too large on average, and gave moments to 13 of 22 that have no magnetic order. Its competing phases and elements may have used one too. Put on one zero, their energies agreed within 0.13 meV per atom in nine of ten, but about one magnetic run in fifty ended in another state."}, "notes": ["The moments are spins alone, and a site's is that within a sphere whose radius is about 0.4 of its atom's shortest bond.", "A label such as Fe1 counts that element's sites, in the structure's order.", "Moments that are too large can reverse the polarisation's sign, as they do in iron.", "r²SCAN puts the magnetic metals Cr, Fe and Co too low in energy beside many of their compounds, so one that has been made can seem unstable, most of all where that element is among its competing phases.", "In our tests r²SCAN made most magnetic metals' net moments too large, a few by over half. A weak moment can be several times too large, and even a large one may not be real."], "caution": "Some of these results are doubtful; see the notes after them.", "structure": {"cell": {"a": 3.978, "b": 11.902, "c": 3.063}, "sites": [["Fe", "2a", 0, 0, 0], ["Fe", "4i", 0, 0.329, 0], ["Fe", "4j", 0, 0.1637, 0.5], ["Ga", "2c", 0.5, 0, 0.5]], "relaxed_in": "r²SCAN", "starting_structure": "a calculated one from the Alexandria database"}, "values": {"magnetic_order": "ferromagnetic", "kind_of_order_is_decided_in_this_method": true, "net_moment_μB_per_formula_unit": 13.12, "magnetisation_T": 2.11, "site_moments_μB": {"Fe1": 2.68, "Fe2": 2.82, "Fe3": 2.77, "Ga": -0.12}, "spin_polarisation_at_fermi_level_percent": -34, "list_of_orders": [{"order": "parallel spins", "energy_meV_per_magnetic_atom": 0}, {"order": "spins opposed in half of the Fe1–Fe3 pairs at 2.48 Å, none of the Fe2–Fe3 pairs at 2.49 Å, none at 2.51 Å and none of the Fe3–Fe3 pairs at 2.86 Å", "energy_meV_per_magnetic_atom": 88}, {"order": "spins opposed in none of the Fe1–Fe3 pairs at 2.48 Å, all of the Fe2–Fe3 pairs at 2.49 Å, none at 2.51 Å and all of the Fe3–Fe3 pairs at 2.86 Å", "energy_meV_per_magnetic_atom": 141}, {"order": "spins opposed in all of the Fe1–Fe3 pairs at 2.48 Å, none of the Fe2–Fe3 pairs at 2.49 Å, none at 2.51 Å and none of the Fe3–Fe3 pairs at 2.86 Å", "energy_meV_per_magnetic_atom": 160}]}, "ground_state": {"method": "r²SCAN", "program": "dft", "energy_above_hull_meV_per_atom": 23}, "notes_on_the_results": {"notes": ["By their coarse meshes of k-points, the list's energies can be several meV off.", "The polarisation is averaged over about 0.1 eV, and is negative since it favours the minority spin.", "The crystal lies 23 meV per atom above another structure of this formula, one built by analogy with a form of Fe₄GaAl, in space group C2/m.", "This is the lowest state found from 27 collinear starts. The list's distances and energies, per Fe, are from rougher runs with fewer k-points, on the structure relaxed from parallel spins. With the two compared states relaxed and with the full k-points, the best other state lies 82 meV per Fe higher. The list leaves out further states, from +150 up."]}}